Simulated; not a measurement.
{"formula": "Sc2MnGeSi", "space_group": "C2/m", "property": "magnetic ground state among collinear orders", "method": {"name": "r²SCAN", "program": "dft", "known_error": "On metals of V to Ni other than oxides and halides in our tests, it told rightly whether a magnet has a net moment or is an antiferromagnet in 82 of 96, made strong magnets' net moments 14% too large on average, and gave moments to 13 of 22 that have no magnetic order. Its competing phases and elements may have used one too. Put on one zero, their energies agreed within 0.13 meV per atom in nine of ten, but about one magnetic run in fifty ended in another state."}, "notes": ["The moments are spins alone, and a site's is that within a sphere whose radius is about 0.4 of its atom's shortest bond.", "A label such as Sc1 counts that element's sites, in the structure's order.", "Plain r²SCAN's moments in the antiferromagnetic metals that we tested were about right where the measured ones are large, but 1 to 2 μB too high where those are about 2 μB or less. Plain r²SCAN also gives moments, small or large, to many metals that have no magnetic order."], "caution": "Some of these results are doubtful; see the notes after them.", "values": {"magnetic_order": "antiferromagnetic", "kind_of_order_is_decided_in_this_method": true, "net_moment_μB_per_formula_unit": 0.0, "site_moments_μB": {"Sc1": [0.06, -0.06], "Sc2": [0.19, -0.19], "Mn": [3.13, -3.13]}, "list_of_orders": [{"order": "the ground state's order (spins opposed in all of the Mn–Mn pairs at 2.93 Å, all at 5.01 Å and all at 6.51 Å)", "energy_meV_per_magnetic_atom": -85}, {"order": "spins opposed in all of the Mn–Mn pairs at 2.93 Å, all at 5.01 Å and none at 6.51 Å", "energy_meV_per_magnetic_atom": -50}, {"order": "spins opposed in none of the Mn–Mn pairs at 2.93 Å, none at 5.01 Å and all at 6.51 Å", "energy_meV_per_magnetic_atom": -24}, {"order": "spins opposed in none of the Mn–Mn pairs at 2.93 Å, all at 5.01 Å and all at 6.51 Å", "energy_meV_per_magnetic_atom": -19.2}, {"order": "parallel spins", "energy_meV_per_magnetic_atom": 0}]}, "structure": {"cell": {"a": 10.276, "b": 4.02, "c": 9.605, "beta": 117.9}, "sites": [["Sc", "4i", 0.0069, 0, 0.1747], ["Sc", "4i", 0.1846, 0, 0.6109], ["Mn", "4i", 0.2746, 0, 0.1295], ["Ge", "4i", 0.4764, 0, 0.6183], ["Si", "4i", 0.3662, 0, 0.934]], "relaxed_in": "r²SCAN", "starting_structure": "a calculated one from the Open Quantum Materials Database"}, "ground_state": {"method": "r²SCAN", "program": "dft", "energy_above_hull_meV_per_atom": 0}, "notes_on_the_results": {"notes": ["By their coarse meshes of k-points, the list's energies can be several meV off.", "Spins are opposed in all of the Mn–Mn pairs at 3.05 Å and in none at 4.02 Å. The spins form alternating (001) layers, 2.2 to 6.3 Å apart.", "This is the lowest state found from 12 collinear starts. The list's distances and energies, per Mn, are from rougher runs with fewer k-points, on the structure relaxed from parallel spins. With the two compared states relaxed and with the full k-points, this state lies 114 meV per Mn below parallel spins. The list leaves out further states, from −10.1 up."]}}